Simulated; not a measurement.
{"series": "Ions by the loss of F from InF₃₋ₙ(NH2)ₙ, in the gas", "what_changes": "the number of F ligands that NH2 replaces, n", "about": "These values are gathered from the members' own records, and the series may have further members that aren't given here. A pair of members is compared in the methods that have both. The methods disagree on it if two put it in opposite orders, each by more than any stated margin, and it's otherwise too close to tell if one is within that margin. Signs are counted likewise. A percentage is null where the mean size is within the margin. Agreement between methods doesn't show that they're right.", "quantities": [{"quantity": "the threshold at 0 K of dissociative attachment, with the electron on what is lost, in eV", "methods_and_checks": ["A threshold is the least energy that an electron has to bring for the parts at rest, with no barrier or resonance calculated, and a negative one means that the step gives out energy. Single points in PySCF, in a triple-zeta basis with diffuse functions (quadruple zeta for CCSD(T)), on ωB97X-D3(BJ) structures, with a shared spin–orbit shift and, unless the value is vertical, zero-point energy. A member may never have been made. Each ion has the lowest form that any start reached. Other isomers weren't searched for, and may lie lower. Thresholds of attachment aren't checked against measurements."], "members": [{"member": "e⁻ + InF3 → InF2 + F⁻", "ωB97M-V": 1.02, "PBE0-D3(BJ)": 0.96, "r²SCAN-D4": 0.99, "B2GP-PLYP-D3(BJ)": 0.95, "CCSD(T)": 1.09}, {"member": "e⁻ + InF2(NH2) → InF(NH2) + F⁻", "ωB97M-V": 1.3, "PBE0-D3(BJ)": 1.23, "r²SCAN-D4": 1.23, "B2GP-PLYP-D3(BJ)": 1.22, "CCSD(T)": 1.34}, {"member": "e⁻ + InF(NH2)2 → In(NH2)2 + F⁻", "ωB97M-V": 1.58, "PBE0-D3(BJ)": 1.51, "r²SCAN-D4": 1.5, "B2GP-PLYP-D3(BJ)": 1.5, "CCSD(T)": 1.61}], "agreement": {"margin": 0.05, "all methods": {"on_each_member's_sign": {"agree": 3, "disagree": 0}, "on_each_pair's_order": {"agree": 3, "disagree": 0}}, "PBE0-D3(BJ) against ωB97M-V": {"on_each_member's_sign": {"agree": 3, "disagree": 0}, "on_each_pair's_order": {"agree": 3, "disagree": 0}, "mean_difference": -0.0667, "mean_absolute_difference_as_percent_of_the_mean_size": 5.1, "mean_absolute_difference_in_changes_between_members_as_percent_of_their_mean_size": 1.8}, "r²SCAN-D4 against ωB97M-V": {"on_each_member's_sign": {"agree": 3, "disagree": 0}, "on_each_pair's_order": {"agree": 3, "disagree": 0}, "mean_difference": -0.06, "mean_absolute_difference_as_percent_of_the_mean_size": 4.6, "mean_absolute_difference_in_changes_between_members_as_percent_of_their_mean_size": 8.9}, "B2GP-PLYP-D3(BJ) against ωB97M-V": {"on_each_member's_sign": {"agree": 3, "disagree": 0}, "on_each_pair's_order": {"agree": 3, "disagree": 0}, "mean_difference": -0.0767, "mean_absolute_difference_as_percent_of_the_mean_size": 5.9, "mean_absolute_difference_in_changes_between_members_as_percent_of_their_mean_size": 1.8}, "CCSD(T) against ωB97M-V": {"on_each_member's_sign": {"agree": 3, "disagree": 0}, "on_each_pair's_order": {"agree": 3, "disagree": 0}, "mean_difference": 0.0467, "mean_absolute_difference_as_percent_of_the_mean_size": 3.6, "mean_absolute_difference_in_changes_between_members_as_percent_of_their_mean_size": 7.1}}}, {"quantity": "the threshold at 0 K of dissociative ionisation, in eV", "methods_and_checks": ["A threshold is the least energy that an electron has to bring for the parts at rest, with no barrier or resonance calculated, and a negative one means that the step gives out energy. Single points in PySCF, in a triple-zeta basis with diffuse functions (quadruple zeta for CCSD(T)), on ωB97X-D3(BJ) structures, with a shared spin–orbit shift and, unless the value is vertical, zero-point energy. A member may never have been made. Each ion has the lowest form that any start reached. Other isomers weren't searched for, and may lie lower. The check that follows covers only the members that are marked as within it. On 16 measured thresholds of dissociative ionisation (of halomethanes, three hydrides and three carbonyls), ωB97M-V is off by a mean of 0.25 eV (2.1%), which passes the limit of 3% that was set beforehand, as do its trends."], "members": [{"member": "e⁻ + InF3 → InF2⁺ + F + 2 e⁻", "ωB97M-V": 13.34, "PBE0-D3(BJ)": 13.22, "r²SCAN-D4": 13.37, "B2GP-PLYP-D3(BJ)": 13.35, "CCSD(T)": 13.44}, {"member": "e⁻ + InF2(NH2) → InF(NH2)⁺ + F + 2 e⁻", "ωB97M-V": 12.37, "PBE0-D3(BJ)": 12.21, "r²SCAN-D4": 12.37, "B2GP-PLYP-D3(BJ)": 12.34, "CCSD(T)": 12.46}, {"member": "e⁻ + InF(NH2)2 → In(NH2)2⁺ + F + 2 e⁻", "ωB97M-V": 11.55, "PBE0-D3(BJ)": 11.38, "r²SCAN-D4": 11.56, "B2GP-PLYP-D3(BJ)": 11.51, "CCSD(T)": 11.64}], "agreement": {"margin": 0.05, "all methods": {"on_each_member's_sign": {"agree": 3, "disagree": 0}, "on_each_pair's_order": {"agree": 3, "disagree": 0}}, "PBE0-D3(BJ) against ωB97M-V": {"on_each_member's_sign": {"agree": 3, "disagree": 0}, "on_each_pair's_order": {"agree": 3, "disagree": 0}, "mean_difference": -0.15, "mean_absolute_difference_as_percent_of_the_mean_size": 1.2, "mean_absolute_difference_in_changes_between_members_as_percent_of_their_mean_size": 2.8}, "r²SCAN-D4 against ωB97M-V": {"on_each_member's_sign": {"agree": 3, "disagree": 0}, "on_each_pair's_order": {"agree": 3, "disagree": 0}, "mean_difference": 0.0133, "mean_absolute_difference_as_percent_of_the_mean_size": 0.1, "mean_absolute_difference_in_changes_between_members_as_percent_of_their_mean_size": 1.7}, "B2GP-PLYP-D3(BJ) against ωB97M-V": {"on_each_member's_sign": {"agree": 3, "disagree": 0}, "on_each_pair's_order": {"agree": 3, "disagree": 0}, "mean_difference": -0.02, "mean_absolute_difference_as_percent_of_the_mean_size": 0.2, "mean_absolute_difference_in_changes_between_members_as_percent_of_their_mean_size": 2.8}, "CCSD(T) against ωB97M-V": {"on_each_member's_sign": {"agree": 3, "disagree": 0}, "on_each_pair's_order": {"agree": 3, "disagree": 0}, "mean_difference": 0.0933, "mean_absolute_difference_as_percent_of_the_mean_size": 0.8, "mean_absolute_difference_in_changes_between_members_as_percent_of_their_mean_size": 0.6}}}, {"quantity": "the threshold at 0 K of dissociative attachment, with the electron on what remains, in eV", "methods_and_checks": ["A threshold is the least energy that an electron has to bring for the parts at rest, with no barrier or resonance calculated, and a negative one means that the step gives out energy. Single points in PySCF, in a triple-zeta basis with diffuse functions (quadruple zeta for CCSD(T)), on ωB97X-D3(BJ) structures, with a shared spin–orbit shift and, unless the value is vertical, zero-point energy. A member may never have been made. Each ion has the lowest form that any start reached. Other isomers weren't searched for, and may lie lower. Thresholds of attachment aren't checked against measurements."], "members": [{"member": "e⁻ + InF3 → InF2⁻ + F", "ωB97M-V": 1.19, "PBE0-D3(BJ)": 1.11, "r²SCAN-D4": 1.24, "B2GP-PLYP-D3(BJ)": 1.09, "CCSD(T)": 1.21}, {"member": "e⁻ + InF2(NH2) → InF(NH2)⁻ + F", "ωB97M-V": 2.24, "PBE0-D3(BJ)": 2.17, "r²SCAN-D4": 2.25, "B2GP-PLYP-D3(BJ)": 2.16, "CCSD(T)": 2.24}, {"member": "e⁻ + InF(NH2)2 → In(NH2)2⁻ + F", "ωB97M-V": 3.11, "PBE0-D3(BJ)": 3.03, "r²SCAN-D4": 3.08, "B2GP-PLYP-D3(BJ)": 3.03, "CCSD(T)": 3.07}], "agreement": {"margin": 0.05, "all methods": {"on_each_member's_sign": {"agree": 3, "disagree": 0}, "on_each_pair's_order": {"agree": 3, "disagree": 0}}, "PBE0-D3(BJ) against ωB97M-V": {"on_each_member's_sign": {"agree": 3, "disagree": 0}, "on_each_pair's_order": {"agree": 3, "disagree": 0}, "mean_difference": -0.0767, "mean_absolute_difference_as_percent_of_the_mean_size": 3.5, "mean_absolute_difference_in_changes_between_members_as_percent_of_their_mean_size": 0.5}, "r²SCAN-D4 against ωB97M-V": {"on_each_member's_sign": {"agree": 3, "disagree": 0}, "on_each_pair's_order": {"agree": 3, "disagree": 0}, "mean_difference": 0.01, "mean_absolute_difference_as_percent_of_the_mean_size": 1.4, "mean_absolute_difference_in_changes_between_members_as_percent_of_their_mean_size": 4.2}, "B2GP-PLYP-D3(BJ) against ωB97M-V": {"on_each_member's_sign": {"agree": 3, "disagree": 0}, "on_each_pair's_order": {"agree": 3, "disagree": 0}, "mean_difference": -0.0867, "mean_absolute_difference_as_percent_of_the_mean_size": 4.0, "mean_absolute_difference_in_changes_between_members_as_percent_of_their_mean_size": 1.0}, "CCSD(T) against ωB97M-V": {"on_each_member's_sign": {"agree": 3, "disagree": 0}, "on_each_pair's_order": {"agree": 3, "disagree": 0}, "mean_difference": -0.00667, "mean_absolute_difference_as_percent_of_the_mean_size": 0.9, "mean_absolute_difference_in_changes_between_members_as_percent_of_their_mean_size": 3.1}}}]}